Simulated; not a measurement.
{"formula": "La2Si", "space_group": "Pnma", "property": "magnetic ordering temperature, exchange couplings and magnons", "method": {"name": "r²SCAN linear response, with a classical Monte Carlo", "program": "The DFT code and UppASD 6.0.2"}, "notes": ["The spins are turned slightly, with all the electrons free to relax, and the energy is mapped on E = −Σ J e·e over pairs of unit vectors, so a positive J favours parallel spins.", "The Curie–Weiss temperature is much rougher than an ordering temperature, and can have the wrong sign where couplings compete.", "A coupling's neighbours are the number of such pairs that an atom of its first site has, on average.", "An element's sites are numbered as they come in the structure.", "The remaining notes are on the crystal's structure and ground state.", "r²SCAN can give a metal moments that are too large, or that the real one lacks, and can choose the wrong order."], "caution": "Some of these results are doubtful; see the notes after them.", "values": {"curie_temperature_K": 394, "mean_field_temperature_K": 776, "curie_weiss_temperature_K": 771, "model_keeps_the_order": true, "magnon_bandwidth_meV": 853, "mean_spins_with_what_they_induce_μB": {"La1": 0.92, "La2": 0.87}, "chief_couplings": [{"pair": "La2–La2", "distance_Å": 3.48, "neighbours": 2, "J_meV": 58.0}, {"pair": "La1–La2", "distance_Å": 3.61, "neighbours": 2, "J_meV": 34.3}, {"pair": "La1–La2", "distance_Å": 3.76, "neighbours": 2, "J_meV": 25.3}, {"pair": "La1–La2", "distance_Å": 3.96, "neighbours": 1, "J_meV": 15.6}, {"pair": "La1–La2", "distance_Å": 4.01, "neighbours": 1, "J_meV": 22.3}, {"pair": "La1–La1", "distance_Å": 3.99, "neighbours": 2, "J_meV": 35.3}]}, "structure": {"cell": {"a": 8.102, "b": 4.608, "c": 9.732}, "sites": [["La", "4c", 0.0389, 0.25, 0.1644], ["La", "4c", 0.1381, 0.25, 0.5684], ["Si", "4c", 0.2439, 0.25, 0.8723]], "relaxed_in": "r²SCAN", "starting_structure": "a calculated one from the Alexandria database"}, "ground_state": {"method": "r²SCAN", "program": "dft", "energy_above_hull_meV_per_atom": 13, "magnetic_order": "ferromagnetic"}, "notes_on_the_results": {"notes": ["No d or f shell in it has a moment of over 0.25 μB, so the model takes the atoms with the largest moments for its spins. Such moments needn't act as rigid spins, so its temperatures may be far off.", "In this calculation it is a metal. The moment on Si (0.10 μB) counts as induced, and not as a spin. Induced moments are by Hirshfeld's partitioning.", "All of one atom's couplings add up to: La1 +190, La2 +210 meV. The model fades them out between 12 and 24 Å, and each sum is of the faded ones, though the chief couplings are given whole. Couplings that aren't listed change these sums markedly.", "This order isn't quite stable in the model, but cooling it in UppASD finds nothing that is lower by a thousandth of its energy.", "In one direction its order has next to no stiffness, since its layers or chains are hardly coupled or since couplings cancel, and a lone layer or chain of such spins never quite orders. So the Monte Carlo's figure is only an estimate: the temperature at which the order spreads across the finite sample that was simulated, or across one of its layers. Whether and where the real crystal orders would depend on its anisotropy and on quantum fluctuations, which are left out. Couplings that oppose this order cancel 38% of those that favour it. The Monte Carlo's figure is sensitive to errors in that share.", "The magnons are from linear spin-wave theory without anisotropy, and some spins twist almost freely, at least in one direction, so no stiffness is given for the long waves. The higher magnons would be broadened by the electrons' spin flips. The model holds these small moments at a fixed size, so its magnons may be far off.", "The response is on a k-mesh of 270 points, with a smearing of 0.1 eV.", "Moments this small change their size as they turn, which the model leaves out, so the temperatures may be wrong by a factor of two or more.", "A metal's distant couplings converge slowly. In our test on 142 metals of up to 16 atoms, by the force theorem, a k-mesh 1.5 times as fine, with the couplings faded out by 36 Å, changed the mean-field temperature by a median 1%. It changed those stiffnesses and magnon speeds that we would give as values by a median 3%, and one in ten by over 14%, and it reversed the order's stability against small turns in 9 of the metals.", "The remaining notes are on the crystal's structure and ground state.", "Another structure of this formula, one from Alexandria in space group P-62m, lies 7 meV per atom below the crystal."]}, "run_times": {"this_property": ["r²SCAN single point (12 atoms, 54 k-points, spin-polarised, light settings): 26 s on 4 vCPUs (Intel Xeon).", "r²SCAN single point with exchange couplings (12 atoms, 270 k-points, spin-polarised): 32 min on 16 vCPUs (Intel Xeon).", "UppASD, classical Heisenberg Monte Carlo temperature scan with the model's ground state and spin waves (8 spins and 5,060 couplings per cell, supercells of some thousands of spins): 8.5 min on 4 vCPUs (AMD EPYC).", "Together these used 9.1 vCPU-hours."]}}